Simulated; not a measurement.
{"formula": "CsMnPO4", "space_group": "Pna2_1", "property": "orbital make-up of the electronic states", "method": {"name": "r²SCAN+U (U = 1.7 eV on Mn), with Löwdin's projections of the states", "program": "our DFT code", "known_error": "In our tests on eleven compounds of Cr to Ni, VASP's U, which acts on other orbitals than our DFT code's, gave the d states 1 to 9 points more of the valence edge, in one made the lowest empty state another band's, and moved the d states' centre up by up to 0.4 eV and the anion's p down by up to 0.6 in the five where those were compared, while another choice of orbitals often changes a share by 10 to 60% of itself."}, "notes": ["Our DFT code projects the states on free atoms' orbitals, made orthogonal by Löwdin's method, and our own script averages over energy, so counts and shares are approximate.", "A shell's centre is the mean energy of the middle 80% of its filled states, over all its element's atoms, and its marks are the means around their 10% and 90% points. Its count includes its share of the bonds, so a formally empty shell has one too.", "What a shell has below the lowest energy that is counted, as in the 2s bands of N, O and F, is left out, so its count can be short.", "Energies are from the valence-band top, and states are counted down to −12 eV, or −17 for Cs 5p. A shell may have gaps between its marks, so its centre is a mean and needn't be a level. Weight in a distant band can pull a mark far out, and the centre too.", "The U lowers the filled states of the shell that it acts on and raises the empty ones, so these figures depend on its size.", "The shares of the highest filled and the lowest empty state are means over any states that are degenerate with them. Those within 0.3 eV can differ, since a flatter band nearby can outweigh that state.", "The empty d shell of Cs isn't projected on, so the other atoms' shares take in part of that weight.", "These states are calculated without spin–orbit coupling, which would split Cs 5p.", "The remaining notes are on the crystal's structure and ground state.", "In our tests on oxides of divalent Mn or Ni, the gap in r²SCAN with a U was mostly too narrow, by up to 1.8 eV.", "r²SCAN+U can choose the wrong magnetic order, or give one to a crystal that really has none."], "caution": "Some of these results are doubtful; see the notes after them.", "structure": {"cell": {"a": 9.297, "b": 9.593, "c": 5.57}, "sites": [["Cs", "4a", 0.0044, 0.2154, 0], ["Mn", "4a", 0.18, 0.5808, 0.0115], ["P", "4a", 0.2007, 0.4141, 0.511], ["O", "4a", 0.036, 0.4082, 0.5053], ["O", "4a", 0.2404, 0.7752, 0.1082], ["O", "4a", 0.2514, 0.5331, 0.6778], ["O", "4a", 0.241, 0.9413, 0.7553]], "relaxed_in": "r²SCAN+U (U = 1.7 eV on Mn)", "starting_structure": "a guess, made by putting other elements into another crystal's structure, and relaxing or resizing it with learned potentials"}, "values": {"filled_shells": {"Cs 5p": {"electrons_per_atom": 6.0, "centre_eV": -7.12, "lower_mark_eV": -7.3, "upper_mark_eV": -6.2}, "Mn 3d": {"electrons_per_atom": 5.2, "centre_eV": -1.77, "lower_mark_eV": -4.7, "upper_mark_eV": -0.2}, "P 3p": {"electrons_per_atom": 1.1, "centre_eV": -5.54, "lower_mark_eV": -6.6, "upper_mark_eV": -2.9}, "O 2p": {"electrons_per_atom": 5.2, "centre_eV": -3.32, "lower_mark_eV": -6.7, "upper_mark_eV": -0.8}}, "shares_within_0.3_eV_of_the_valence_band_top_percent": {"O 2p": 50, "Mn 3d": 46, "P 3p": 1, "the rest": 3}, "shares_within_0.3_eV_of_the_conduction_band_bottom_percent": {"O 2p": 2, "the rest": 97}, "shares_of_the_highest_filled_state_percent": {"O 2p": 52, "Mn 3d": 45, "the rest": 3}, "shares_of_the_lowest_empty_state_percent": {"O 2p": 1, "the rest": 99}}, "ground_state": {"method": "r²SCAN+U", "program": "our DFT code", "energy_above_hull_meV_per_atom": 0, "magnetic_order": "antiferromagnetic"}, "notes_on_the_results": {"notes": ["The highest energy at which Cs 5p holds most of the states is −6.87 eV, and the next band begins 0.45 eV above that.", "The rest of the states lies in shells that aren't named, such as most elements' outer s, or in no orbital, as between the atoms. At the conduction-band bottom it is so large that the named shells are a poor description. Most metals' empty p shells aren't projected on, so their neighbours' counts and shares take in part of that weight."]}, "run_times": {"this_property": ["Our DFT code, r²SCAN+U single point with density of states (28 atoms, 45 k-points, 360-point k-mesh for the density of states, spin-polarised): 5.7 min on 16 vCPUs (Intel Xeon)."]}}